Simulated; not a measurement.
{"formula": "YAu3Al3", "space_group": "P2_1/m", "property": "relaxed structure and formation energy", "method": {"name": "r²SCAN", "program": "our DFT code", "known_error": "On alloys and other crystals with few anions or none in our tests, it missed measured formation enthalpies by 0.05 eV per atom and volumes by 1.5% on average. Its competing phases and elements may have used any of our builds. Put on one zero, their energies agreed within 0.13 meV per atom in nine of ten, but about one magnetic run in fifty ended in another state."}, "notes": ["A learned potential took the relaxation's first steps, and DFT finished it. No distortion of lower symmetry was looked for, except any that an order of spins or orbitals brings, so the crystal may be unstable against one.", "The values with spin–orbit coupling rest on a further run, with no atom moved. All the others leave it out. In our tests on six compounds, our DFT code and VASP differed by 0.01 eV per atom on average in the coupling's effect on the formation energy.", "The hull is built from a list of measured and predicted phases of these elements, in the same method. Most of those were relaxed by a learned potential and then loosely by DFT, which in a few left the potential's cell as it was.", "In our tests the cohesive energies of 22 transition metals missed by 0.4 eV per atom on average, and a compound carries its elements' errors in proportion.", "The states at the Fermi level are averaged over about 0.1 eV.", "A label such as Au1 counts that element's sites, in the structure's order.", "The formation energy is relative to hcp Y (ferromagnetic in r²SCAN, unlike the real metal; the moments lower that metal by about 40 meV per Y atom), fcc Au and fcc Al.", "Our list of phases has no other structure of this formula, so none was compared."], "values": {"formation_energy_eV_per_atom": -0.645, "energy_above_hull_meV_per_atom": 45, "cohesive_energy_eV_per_atom": 4.24, "band_gap_eV": 0.0, "states_at_fermi_level_per_eV_per_atom": 0.36, "unenhanced_sommerfeld_coefficient_mJ_per_K2_per_mol_of_atoms": 0.85, "density_g_per_cm3": 9.65, "volume_Å3_per_atom": 18.71, "magnetic_order": "none", "formation_energy_with_spin_orbit_eV_per_atom": -0.675, "band_gap_with_spin_orbit_eV": 0.0, "states_at_fermi_level_with_spin_orbit_per_eV_per_atom": 0.36, "dimensions_of_bonding": 3, "is_polar": false, "nearest_neighbours_Å": {"Au–Al": 2.51, "Y–Au": 2.96}, "neighbours": {"Y": "8 Au at 2.96 to 3.48 Å and 7 Al at 3.15 to 3.36 Å", "Au1": "2 Al at 2.55 and 2.72 Å, 5 Au (2 at 2.92, 1 at 2.95 and 2 at 3.25 Å) and 3 Y (2 at 2.96 and 1 at 3.15 Å)", "Au2": "4 Al (2 at 2.51, 1 at 2.66 and 1 at 2.68 Å), 3 Au (2 at 2.92 and 1 at 2.95 Å) and 3 Y (2 at 3.18 and 1 at 3.48 Å)", "Au3": "7 Al at 2.57 to 2.71 Å and 2 Y at 3.33 Å", "Al1": "4 Au (1 at 2.55, 2 at 2.61 and 1 at 2.64 Å), 3 Al (1 at 2.87 and 2 at 3.11 Å) and 3 Y (2 at 3.15 and 1 at 3.23 Å)", "Al2": "5 Au at 2.51 to 2.72 Å, 2 Al at 2.92 Å and 3 Y (2 at 3.27 and 1 at 3.36 Å)", "Al3": "4 Au (1 at 2.57, 1 at 2.68 and 2 at 2.71 Å), 5 Al (1 at 2.87, 2 at 2.92 and 2 at 3.10 Å) and 1 Y at 3.27 Å"}, "lowest_mixture_of_other_formulas": [{"formula": "YAu2Al2", "space_group": "P4/nmm", "share_of_atoms": 0.429, "formation_energy_eV_per_atom": -0.786, "structure_is_by_analogy": true}, {"formula": "Y2Au6Al3", "space_group": "R-3c", "share_of_atoms": 0.314, "formation_energy_eV_per_atom": -0.73, "structure_is_by_analogy": true}, {"formula": "AuAl2", "space_group": "Fm-3m", "share_of_atoms": 0.257, "formation_energy_eV_per_atom": -0.483, "structure_is_from": "the Materials Project"}], "energy_above_that_mixture_meV_per_atom": 45}, "structure": {"cell": {"a": 7.007, "b": 4.402, "c": 8.881, "beta": 107.03}, "sites": [["Y", "2e", 0.1547, 0.25, 0.299], ["Au", "2e", 0.0933, 0.25, 0.6362], ["Au", "2e", 0.6743, 0.25, 0.437], ["Au", "2e", 0.7305, 0.25, 0.9423], ["Al", "2e", 0.1003, 0.25, 0.9255], ["Al", "2e", 0.4893, 0.25, 0.6589], ["Al", "2e", 0.5051, 0.25, 0.1241]], "relaxed_in": "r²SCAN", "before_relaxation": {"source": "a calculated one from the Alexandria database", "space_group": "P2_1/m", "cell": {"a": 6.979, "b": 4.464, "c": 8.972, "beta": 107.18}, "sites": [["Y", "2e", 0.1554, 0.25, 0.297], ["Au", "2e", 0.0919, 0.25, 0.6333], ["Au", "2e", 0.6699, 0.25, 0.4408], ["Au", "2e", 0.7326, 0.25, 0.9446], ["Al", "2e", 0.1052, 0.25, 0.9231], ["Al", "2e", 0.4886, 0.25, 0.6628], ["Al", "2e", 0.5089, 0.25, 0.1273]]}}, "notes_on_the_results": {"notes": ["No lower state came from starting with parallel spins."]}, "run_times": {"relaxation_and_ground_state": ["The learned potential PET-MAD, first guess at the structure, which DFT may not use (14 atoms): 17 s on 4 vCPUs (AMD EPYC).", "Our DFT code, r²SCAN single point, 2 runs (14 atoms): 15 s (36 k-points, spin-polarised) and 15 s (120 k-points, light settings) on 4 vCPUs (AMD EPYC).", "Our DFT code, r²SCAN single point, 3 runs (14 atoms): from 9 s (120 k-points, spin-polarised, light settings) to 13 s (336 k-points) on 16 vCPUs (AMD EPYC), summing to 33 s.", "Our DFT code, r²SCAN relaxation, 2 runs (14 atoms): 19 s (140 k-points, 8 steps) and 21 s (336 k-points, 4 steps) on 16 vCPUs (AMD EPYC).", "Our DFT code, r²SCAN single point with band energies (14 atoms, 180 k-points, bands at 252 k-points): 19 s on 16 vCPUs (AMD EPYC).", "Our DFT code, r²SCAN single point with density of states (14 atoms, 72 k-points, 576-point k-mesh for the density of states): 10 s on 16 vCPUs (AMD EPYC).", "Our DFT code, r²SCAN+SOC single point with density of states (14 atoms, 72 k-points, 576-point k-mesh for the density of states): 44 s on 16 vCPUs (AMD EPYC).", "Together these used 42 vCPU-minutes."]}}